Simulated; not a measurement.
{"property": "XPS core-level shifts at a defect", "host": "monoclinic HfO₂", "formula": "HfO2", "space_group": "P2_1/c", "defect": "C on a site of O", "symbol": "C_O(+4)", "charge": 4, "series": ["Core-level shifts of C in monoclinic HfO₂", "Core-level shifts of the host's atoms around a guest on a site of O in monoclinic HfO₂"], "method": "Every value is calculated by DFT, and not measured, in the plane-wave PAW program VASP 6.6.1. The cell has 144 sites, on a lattice from r²SCAN in our DFT code, with one mean-value k-point, a cutoff of 410 eV and the PAW files C, Hf_sv_GW and O. The start is the lowest state of this charge in an earlier search of many sites, shapes and spins, in r²SCAN and HSE06. Its relaxation is in the meta-GGA r²SCAN, as a closed shell. That state's bonds, charges and core levels are used to choose at most three atoms, within 5.5 Å of the defect. On that structure, r²SCAN, the screened hybrid HSE06 and the GGA PBEsol give each one's binding energy as the difference of two total energies (ΔSCF), without and with a whole core hole. Its electron leaves the cell, the valence electrons relax, and the atoms and the other core electrons are held. The hole has no spin, and there is no spin–orbit coupling. Such an energy holds a constant of the PAW file, so only its shift is given, from a reference in the same supercell. Our own code aligns each cell with the perfect one by its far atoms' core levels, and takes out the potential of a charged defect's images, as Kumagai and Oba's point charges (Phys. Rev. B 89, 195205) in the crystal's calculated static permittivity. Bader charges are from critic2, with the smooth valence density summed in the whole density's basins, so they can differ from all-electron ones. The warm-ups start from neutral atoms' density, which in a charged cell draws a harmless warning from VASP's mixer (BRMIX).", "definitions": "A positive shift is to a higher binding energy. It's that between two peaks of one sample, with one Fermi level, in the limit of few defects. A defect that moves the Fermi level also moves all the peaks together, which isn't counted. A charged defect's own potential is counted, with no screening by free carriers or by a nearby defect of the other sign. The initial-state part is from the Kohn–Sham core level in the ground state, and the screening part is the rest, which is negative where the electrons screen the hole better than at the reference. The final state is the one that an SCF with a closed shell reached, and there are no satellites, widths or intensities. Few atoms lie beside a dilute defect, so a shift doesn't show that its peak could be seen. A small v is a vacancy.", "lab_check": "This method missed its lab check, whose mark was a mean miss of 25%. On 36 shifts of a host's atom with one or two known bonds changed, r²SCAN's mean miss was 0.63 eV, or 56% of the measured shifts' mean size (59% in HSE06 and 52% in PBEsol). Of the 34 that were measured at 0.3 eV or more, it gave 33 the right sign and 1 almost no shift, but it gave the smaller shift of Si–H in silicon the wrong sign. All are lines of O, C, Si, Ge or As, so no metal's line was checked, and none was measured at a lone defect in a bulk crystal. They are of the same bond at a surface, at an interface or in a film, where its strain, screening and charge differ. Our shift was too large in 13 of the 14 where our defect was charged (mostly O–H), and too small in 15 of the 22 where it was neutral. On 6 shifts between two forms of a guest, mostly in heavily doped or implanted samples, r²SCAN's mean miss was 2.55 eV (89%), with every sign right. Most of that miss is from two shifts in SiO₂ between forms of opposite charge, which it made about 2.5 times too large.", "known_error": "In our tests in r²SCAN, a cell about twice as large moved 35 shifts at 16 charged defects by a mean 0.02 eV (1.5% of their mean size) and at most 0.08, and 12 shifts at 6 neutral ones by a mean 0.04 eV (6%) and at most 0.15, at a deep defect in silicon. A cutoff of 600 eV with harder PAW files for the light elements moved 20 shifts by a mean 0.01 eV (0.7%). Like atoms' core levels in the perfect cells differ by up to 0.04 eV, and mostly by under 0.01, so a shift of under 0.1 eV means little. Searching 61 defects again, with three times the random moves, found a lower state at 7 of their 183 stable charges (4%).", "notes": ["In our tests on a few gas molecules, this PAW file for Hf, with its frozen core, made Hf 4f shifts from the HfO₂ molecule's line about 0.3 eV (19%) larger than all-electron ΔSCF's in PySCF."], "lines": [{"line": "C 1s", "atom": "C1", "which": "the defect's own C", "neighbours_in_r²SCAN": "2 O at 1.31 to 1.33 Å and 2 Hf at 2.38 to 2.62 Å", "Bader_charge_in_r²SCAN_e": 1.15, "against": "the line of C_i(+4) in the same crystal", "note": "With the hole the lowest empty level lies only 0.07 eV in r²SCAN and 0.07 eV in PBEsol above the highest filled one, at this k-point, and the far atoms feel only part of the charge that they do of a hole in the perfect crystal (63% in r²SCAN and 59% in PBEsol). So some charge may have fallen towards that hole, or another final state may lie close by, and this shift is less sure.", "shift_eV": {"r²SCAN": -2.96, "HSE06": -2.59, "PBEsol": -2.91}, "agreement_between_methods": "The three methods agree on the sign. They span 0.37 eV, or 13% of their mean size.", "parts_in_r²SCAN_eV": {"initial_state": -2.43, "screening": -0.53}, "alignment_and_images_included_in_r²SCAN_eV": -0.01, "reference_sites_in_r²SCAN": [{"neighbours": "4 O at 1.39 to 1.43 Å and 4 Hf at 2.61 to 2.81 Å", "Bader_charge_e": 2.1}]}, {"line": "Hf 4f", "atom": "Hf4", "which": "the Hf whose bonds the defect changes most, or one of several such, which is on or near a site of its own, 2.2 Å from the nearest part of the defect", "neighbours_in_r²SCAN": "6 O at 2.07 to 2.22 Å and 1 C at 2.38 Å", "Bader_charge_in_r²SCAN_e": 2.6, "against": "the line of Hf in the perfect crystal", "shift_eV": {"r²SCAN": 0.67, "HSE06": 0.69, "PBEsol": 0.64}, "agreement_between_methods": "The three methods agree on the sign. They span 0.05 eV, or 7% of their mean size.", "parts_in_r²SCAN_eV": {"initial_state": 0.71, "screening": -0.04}, "alignment_and_images_included_in_r²SCAN_eV": 0.76, "reference_sites_in_r²SCAN": [{"neighbours": "7 O at 2.04 to 2.25 Å", "Bader_charge_e": 2.65}]}, {"line": "O 1s", "atom": "O2", "which": "the O whose bonds the defect changes most, or one of several such, which is on or near a site of its own, 1.3 Å from the nearest part of the defect", "neighbours_in_r²SCAN": "1 C at 1.31 Å and 3 Hf at 2.22 to 2.59 Å", "Bader_charge_in_r²SCAN_e": -1.3, "against": "the line of O on the same kind of site in the perfect crystal", "shift_eV": {"r²SCAN": 4.04, "HSE06": 4.16, "PBEsol": 3.87}, "shift_from_the_mean_line_of_all_its_sites_eV": {"r²SCAN": 3.8, "HSE06": 3.9, "PBEsol": 3.63}, "agreement_between_methods": "The three methods agree on the sign. They span 0.29 eV, or 7% of their mean size.", "parts_in_r²SCAN_eV": {"initial_state": 3.7, "screening": 0.34}, "alignment_and_images_included_in_r²SCAN_eV": 0.76, "reference_sites_in_r²SCAN": [{"share": 0.5, "neighbours": "4 Hf at 2.14 to 2.25 Å", "Bader_charge_e": -1.35, "shift_from_the_mean_eV": 0.24}, {"is_this_atom's": true, "share": 0.5, "neighbours": "3 Hf at 2.04 to 2.14 Å", "Bader_charge_e": -1.29, "shift_from_the_mean_eV": -0.24}]}], "structure_in_r²SCAN": {"shape": "One C lies between the sites, with 2 O at 1.31 to 1.33 Å and 2 Hf at 2.38 to 2.62 Å. A 3-fold site of O is empty, 2.12 Å from the C. The empty site of O is of kind 2 of 2, which has 3 Hf at 2.04 to 2.14 Å in the perfect crystal.", "largest_force_eV_per_Å": 0.04, "triplet_above_the_closed_shell_at_this_structure_and_k_point_eV": 2.69, "nearest_and_most_shifted_atoms": {"columns": "atom, x, y and z (Å from the defect's middle), Bader charge (e), and initial-state shift (eV; C 1s, Hf 4f and O 1s) from its own site in the perfect crystal, or for one of the defect's own atoms from its reference", "rows": ["C1 0.084 0.886 -0.579 +1.15 -2.43", "O2 0.275 0.084 -1.592 -1.30 +3.70", "O3 0.670 2.057 -0.830 -1.30 +3.38", "Hf4 -1.320 0.782 1.346 +2.60 +0.71", "Hf5 1.848 -2.040 0.893 +2.60 +1.00", "O6 -2.196 -0.472 -0.270 -1.36 +1.08", "Hf7 -0.959 -1.754 -1.392 +2.61 +1.04", "O8 0.854 -2.464 -0.929 -1.31 +1.21", "O9 -0.365 -0.240 2.878 -1.31 +0.96", "O10 -1.989 2.165 -0.128 -1.33 +0.87", "O11 0.386 1.894 1.728 -1.27 +0.69", "Hf12 2.372 1.042 -1.853 +2.61 +1.12", "O13 0.429 -3.311 1.585 -1.30 +0.89", "O14 2.302 -0.505 2.217 -1.35 +0.81", "O15 -1.441 2.170 -2.713 -1.35 +0.84", "O16 -1.886 -3.085 -0.128 -1.33 +0.98", "O17 3.230 -3.119 -0.128 -1.32 +1.05", "O18 -1.538 -3.070 -2.762 -1.31 +1.06"]}, "references": {"C_i(+4)": "One C lies between the sites, with 4 O at 1.39 to 1.43 Å and 4 Hf at 2.61 to 2.81 Å. Of the host's other atoms, these have drawn apart: Hf–O from 2.14 to 2.90 Å, O–Hf from 2.16 to 2.97 Å and Hf–O from 2.14 to 2.81 Å."}, "primitive_cell_Å": ["5.1136 0.0000 -0.0068", "0.0000 5.1816 0.0000", "-0.8647 0.0000 5.2237"], "supercell_matrix": [[-1, 2, -1], [1, 2, 1], [2, -1, -1]], "nearest_image_Å": 12.4}, "run_times": ["r²SCAN relaxation in VASP, with core levels and a triplet's single point, 2 runs (144 to 145 atoms): 564 to 1,400 s each on 16 vCPUs (AMD EPYC).", "r²SCAN relaxation of the perfect cell in VASP, with core levels and Bader charges (144 atoms): 341 s on 16 vCPUs (AMD EPYC).", "r²SCAN single point in VASP, and its Bader charges in critic2, 3 runs (144 to 145 atoms): 192 to 274 s each on 16 vCPUs (AMD EPYC, Intel Xeon).", "r²SCAN single points without a core hole and with each, in VASP, from a semilocal warm-up, 4 runs (144 to 145 atoms): 415 to 3,371 s each on 16 vCPUs (AMD EPYC).", "HSE06 single point without a core hole, in VASP, from a semilocal warm-up, 3 runs (144 to 145 atoms): 1,096 to 2,085 s each on 16 vCPUs (AMD EPYC, Intel Xeon).", "HSE06 single point with a core hole, in VASP, from a semilocal warm-up, 7 runs (144 to 145 atoms): 1,254 to 2,082 s each on 16 vCPUs (AMD EPYC, Intel Xeon).", "PBEsol single points without a core hole and with each, in VASP, from a semilocal warm-up, 4 runs (144 to 145 atoms): 272 to 1,099 s each on 16 vCPUs (AMD EPYC).", "PBEsol single point without a core hole, in VASP, from a semilocal warm-up (144 atoms): 222 s on 16 vCPUs (AMD EPYC)."]}